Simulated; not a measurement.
{"formula": "CsNaTiO3", "space_group": "Cmcm", "property": "point defect", "of": {"defect": "Nb on Ti's site"}, "method": {"name": "HSE06 supercell at one k-point, with the atoms held where r²SCAN left them after a search in PBEsol, and corrected for its size", "program": "VASP 6.6.1, with our DFT code for the band gap and the permittivities, and pydefect 0.10.1 for the correction"}, "notes": ["Charges from +1 to −1 were calculated, in a supercell of 72 atoms whose images lie 11.2 Å apart. There, at one mean-value k-point, away from Γ, VASP relaxed ten defect structures with PBEsol, and then, with r²SCAN, the best at each charge that the defect held. A relaxation stops, often at its first step in the second functional, once it is predicted to gain under 4 meV more in the first or 8 meV in the second, and that gain is counted. One that runs out of steps may have up to 50 meV left. The size correction (after Kumagai and Oba) uses a static permittivity of 7.4 to 16.1 by axis.", "Where Nb has a partly filled d or f shell, its levels are less sure, since its structures and spins come from semilocal functionals, and a hybrid too can misplace such a shell.", "Only the nearest neighbours are listed, so longer bonds may be left out.", "In such a compound of Ti, HSE06's gap may be too wide as well as too narrow, and the levels' depths err with it.", "The remaining notes are on the crystal's structure and ground state.", "In a wide-gap oxide of Ti, V, Nb, Ta, Mo or W, the gap in r²SCAN is typically 0 to 15% below the measured edge of absorption, by our tests."], "caution": "Some of these results are doubtful; see the notes after them.", "structure": {"cell": {"a": 6.007, "b": 11.207, "c": 5.627}, "sites": [["Cs", "4c", 0, 0.2317, 0.25], ["Na", "4c", 0, 0.9265, 0.25], ["Ti", "4c", 0, 0.5484, 0.25], ["O", "4c", 0, 0.7045, 0.25], ["O", "8e", 0.2885, 0, 0]], "relaxed_in": "r²SCAN", "starting_structure": "a calculated one from the Materials Project"}, "values": {"host_band_gap_eV": 5.16, "stable_charges": [1, 0], "further_charges_may_be_stable": true, "transition_levels": [{"charges": "+1/0", "above_valence_band_eV": 4.04, "below_conduction_band_eV": 1.12}]}, "ground_state": {"method": "r²SCAN", "program": "our DFT code", "energy_above_hull_meV_per_atom": 0, "magnetic_order": "none"}, "notes_on_the_results": {"notes": ["VASP then ran HSE06 on three of the defect's structures and on the perfect cell, with the atoms held. Those are the states that were stable in r²SCAN or might become so, with any other spin that lay lowest in PBEsol but that neither of the two could hold, and the hybrid hasn't tested any other charge. The valence-band top is the perfect cell's highest level, moved by r²SCAN's step from its k-point to the true top, and the gap of 5.2 eV is HSE06's by our DFT code.", "The study in r²SCAN has these doubts. At a charge of −1, but for the move of the conduction-band bottom to HSE06's, electrons are bound hardly more deeply than in the perfect crystal, if at all, and may lie on the host. So that charge isn't counted. Whether a charge more negative than 0 is stable isn't known, since that turns on an energy that this method can't give. The hybrid ran only on its structures, so a level beside a charge of −1 isn't settled here either.", "As the Fermi level rises through the gap, the defect's charge goes from +1 to 0. (+1/0) lies 4.04 eV above the valence-band top and 1.12 eV below the conduction-band bottom. No negative state was found to be stable in the gap (though the crossing (0/−1) lies only 0.42 eV inside the conduction band).", "Counting from the valence-band top, the study from r²SCAN's energies, in the same gap, has (+1/0) at 4.00 eV; (0/−1) at 4.95 eV. Not all of that study's levels are settled.", "At a charge of +1, it has 5 O at 1.83 to 1.99 Å, where Ti had 5 O at 1.75 to 1.97 Å. At a charge of 0, with one unpaired electron and 82% of the atoms' spin on one Nb, it has 5 O at 1.85 to 2.08 Å, where Ti had 5 O at 1.75 to 1.97 Å.", "At a charge of −1, HSE06 leaves a force of 1.0 eV/Å, net of any in the perfect cell, on an atom of a localised state that misses being stable by 0.42 eV, so that state might gain up to some tenths of an eV by relaxing."], "on_the_method": {"known_error": "Twenty donors' levels were 0.13 eV from measured ones on average, but the eight deeper than 0.1 eV were 0.3 off and the worst 1.2."}}, "run_times": {"this_property": ["Our DFT code, r²SCAN single point (12 atoms, 48 k-points): 11 s on 4 vCPUs (Intel Xeon).", "Our DFT code, HSE06 single point with band energies, 2 runs (12 atoms, 36 k-points, bands at 1 k-point): 20 s each on 16 vCPUs (AMD EPYC).", "Our DFT code, r²SCAN single point with band energies (12 atoms, 90 k-points, bands at 4 k-points): 15 s on 4 vCPUs (Intel Xeon).", "Our DFT code, r²SCAN DFPT Γ-point phonons, permittivity and Born charges with their ground state (12 atoms, 48 k-points, further k-points of its own for the field's response): 19 s on 16 vCPUs (AMD EPYC).", "pydefect, finite-size charge corrections, 12 runs: 2 to 4 s each on 4 vCPUs, summing to 33 s.", "Its runs, timed or not, include those on the perfect crystal, and the semilocal search for the defect's structures."]}}